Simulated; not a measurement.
{"formula": "K3Cu3Th2S7", "space_group": "Cmcm", "property": "the gap, split-off energies, and Rashba and valley splittings of an insulator", "method": {"name": "a study of the band edges with spin–orbit coupling, starting from the crystal as relaxed in r²SCAN", "program": "dft", "settings": {"functional": "r2SCAN"}, "run_in": "r²SCAN with spin–orbit coupling", "as_run": ["The DFT code calculated the crystal again in r²SCAN with spin–orbit coupling, self-consistently and with no atom moved."], "in_general": "The DFT code finds the band edges self-consistently with spin–orbit coupling, on the ground state's structure. A Rashba or other linear coefficient is half the slope at which the spins' branches part, from where time reversal joins them. In r²SCAN, split-off energies lie typically 5% under the measurements in Carrier and Wei (arXiv:cond-mat/0403409). One giant Rashba splitting matches Sakano's photoemission (arXiv:1205.3005). The gaps are too narrow. The DFT code gives the levels and spins. Our own scripts take their differences and slopes, and take the crystal field out of a split-off energy by Hopfield's model.", "caveats": ["Its structure was published in Pbcn, which lies within 0.1 Å of Cmcm, the group used here."]}, "notes": ["The DFT code calculated the crystal again in r²SCAN with spin–orbit coupling, self-consistently and with no atom moved.", "The crystal has an inversion, which with time reversal keeps every level twofold, so no band's spins are split."], "structure": {"cell": {"a": 4.057, "b": 14.172, "c": 24.698}, "sites": [["K", "4c", 0, 0.0693, 0.25], ["K", "8f", 0, 0.454, 0.5618], ["Cu", "4c", 0, 0.3417, 0.25], ["Cu", "8f", 0, 0.2627, 0.0372], ["Th", "8f", 0, 0.1904, 0.6418], ["S", "4c", 0, 0.7496, 0.25], ["S", "8f", 0, 0.1427, 0.532], ["S", "8f", 0, 0.1819, 0.1196], ["S", "8f", 0, 0.4346, 0.1728]], "relaxed_in": "r²SCAN", "starting_structure": "a calculated one from the Materials Project"}, "values": {"band_gap_with_spin–orbit_coupling_in_r²SCAN_in_eV": 1.6, "split-off_energy_of_the_valence_edge_in_r²SCAN_in_eV": null, "spin_splitting_at_the_valence_edge_in_r²SCAN_in_meV": 0, "linear_coefficient_of_the_valence_edge's_spin_splitting_in_r²SCAN_in_eV_Å": 0, "share_of_Rashba's_pattern_in_the_valence_edge's_spins_in_r²SCAN_in_%": 0, "share_of_the_valence_edge's_spins_on_one_axis_in_r²SCAN_in_%": null, "overall_share_of_the_valence_edge's_spins_on_one_axis_in_r²SCAN_in_%": null, "split-off_energy_of_the_conduction_edge_in_r²SCAN_in_eV": null, "spin_splitting_at_the_conduction_edge_in_r²SCAN_in_meV": 0, "linear_coefficient_of_the_conduction_edge's_spin_splitting_in_r²SCAN_in_eV_Å": 0, "share_of_Rashba's_pattern_in_the_conduction_edge's_spins_in_r²SCAN_in_%": 0, "share_of_the_conduction_edge's_spins_on_one_axis_in_r²SCAN_in_%": null, "overall_share_of_the_conduction_edge's_spins_on_one_axis_in_r²SCAN_in_%": null, "valley_splitting_of_the_valence_edge_in_r²SCAN_in_meV": 0}, "notes_on_the_results": {"notes": ["Band gap with the coupling: 1.60 eV, direct, at the zone-boundary point k = (0, 1, 0), against 1.61 eV without it. Here k is in the reciprocal axes of the conventional cell.", "Without the coupling, neither edge is a threefold level that lies clear of the other bands, so no split-off energy is given."]}, "run_times": {"this_calculation": ["r²SCAN+SOC single point with band energies (30 atoms, 20 k-points, with a search for the band edges over many further k-points): 51 s on 16 vCPUs (AMD EPYC)."]}}